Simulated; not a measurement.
{"material": "amorphous SiO₂/largely crystalline HfO₂ with an oxide layer of 75% Ge and 25% Th", "family": "dipole layers between amorphous silica and largely crystalline hafnia", "design": {"dopant": "Ge", "codopant": "Th", "share": 25}, "added_cations_1e14_per_cm2": {"Ge": 5.44, "Th": 1.81}, "method": "Learned potentials made this structure. NEP89 quenched the two films, and PET-MAD relaxed them, and then, with every mass set to 25 u, melted the middle of the stack at 5000 K, held it at 3200 K for 4.5 ps, cooled it to 1400 K in 9 ps and then to 100 K, and relaxed it. r²SCAN at 500 eV (PAW, Γ point, dipole correction) then relaxed it for up to 12 steps, towards 0.12 eV/Å. Atoms tagged 0 stayed where the potentials put them, and those tagged 2 moved as one body. The undoped stacks' and crystalline oxides' values were calculated beforehand in the DFT code, with the same PAW files. A threshold shift is the vacuum step of a blank, which is the same stack with a layer of HfO₂, less this stack's.", "check_against_measurements": "This method missed its check: for six elements, differences between mean shifts were 0.32 V off, where 0.25 was allowed and predicting no change gives 0.44. That supports a large change's direction, and not its size. The other quantities are unchecked. No measured shift was compared for Ge. No measured shift was compared for Th.", "limits": "There is no silicon channel, gate metal or fixed charge, and the layer was put at the interface by hand. The potentials have no explicit long-range electrostatics. PET-MAD's energies favour large dipoles more than r²SCAN's do, so it probably exaggerates differences between layers. The slab's free faces can set its gap. The melt's height is fixed by an assumed volume for each oxide, which the added thickness mostly repeats.", "note": "This is one small glass. Its step scatters from glass to glass by 0.6 to 1.2 V, depending on the layer, so only the mean of many is a prediction. A state's shares are as the DFT code divides it among the atoms, and another division would give other shares.", "zero_of_the_shifts": "The blank only adds HfO₂ to HfO₂, which should shift nothing, yet its vacuum step lies 0.26 ± 0.05 V from that of the stack with no layer, for an unknown cause. So the zero of these shifts is unsure by about that much, and those from the blank were mostly more negative than the measured ones. This layer's mean shift is negative from the blank and positive from the stack with no layer, so the calculation doesn't show which way it moves a threshold.", "threshold_shift_of_all_cells_V": {"mean": -0.106, "standard_error": 0.07, "cells": 124, "mean_from_the_stack_with_no_layer": 0.166}, "r2SCAN": {"vacuum_step_hafnia_less_silica_eV": -1.011, "slab_gap_eV": 3.814, "highest_filled_state_shares": {"Si": 0.0, "O": 0.95, "Hf": 0.05, "Th": 0.0, "Ge": 0.0}, "lowest_empty_state_shares": {"Si": 0.03, "O": 0.57, "Hf": 0.09, "Th": 0.15, "Ge": 0.15}, "threshold_shift_V": -0.594, "largest_force_left_eV_per_angstrom": 0.073, "dopants": {"Ge": {"effective_coordination_number": 4.08, "oxygen_bond_angstrom": 1.771, "share_of_its_oxygens_on_Si": 0.29, "share_of_its_oxygens_on_Hf": 0.48}, "Th": {"effective_coordination_number": 4.93, "oxygen_bond_angstrom": 2.292, "share_of_its_oxygens_on_Si": 0.18, "share_of_its_oxygens_on_Hf": 0.55}}, "Si_O_Si_bridges": 42, "oxygens_on_one_Si": 12, "O_O_bonds": 0}, "structure_from_the_learned_potentials": {"cell_angstrom": [10.5, 10.5, 29.0], "elements": "Si Si O O Si O O Si O Si Si Si O O O O Si Si O O O O Si O O O O O Si O Si O O O O O Si O Si O Si O O O O O O O O O Si O Si Si Si Si O Si O O O O O Si Si O O O O O O Si O Hf O Hf O O O O O O O O O Hf O Hf Hf O O O O O O Hf Hf O Hf Hf O O O O O O Hf Hf O Hf Hf Hf O O Hf O Hf O O Hf O Hf O O Hf Hf O Hf O O O O O O Hf O O O O Hf O Hf O O O Th Ge O O O O O O O O O O Ge O Ge Ge O O Ge Th O O Ge", "tags": "011000010001101000101101010110100101011010111000000101110001111011010101222121111121211212211212111121122221112122212222222212112221112211221111111111111111111111111111", "positions_angstrom": [[4.136, 7.156, 6.242], [6.763, 9.986, 11.323], [7.535, 2.869, 11.189], [8.192, 3.64, 8.561], [0.783, 10.255, 5.894], [3.46, 0.611, 8.927], [5.888, 6.121, 8.461], [1.553, 4.167, 13.589], [10.328, 5.417, 7.839], [1.398, 2.364, 6.388], [1.23, 7.497, 5.814], [5.438, 7.324, 11.822], [5.755, 0.267, 10.338], [1.045, 3.868, 5.964], [2.274, 3.062, 10.223], [9.166, 0.664, 8.76], [3.33, 0.616, 7.319], [4.938, 7.411, 8.858], [1.592, 4.542, 15.133], [4.761, 0.127, 6.78], [4.383, 3.867, 14.885], [6.518, 6.134, 11.631], [5.347, 4.935, 7.439], [3.43, 0.783, 11.496], [4.253, 4.158, 8.348], [6.115, 8.764, 12.138], [7.31, 9.97, 6.996], [1.168, 6.255, 9.861], [9.175, 8.319, 10.626], [4.71, 5.647, 6.123], [8.566, 3.558, 10.117], [0.608, 2.029, 7.769], [0.932, 1.259, 5.259], [0.931, 0.703, 10.114], [3.703, 7.352, 7.801], [3.485, 5.235, 10.644], [5.804, 9.42, 7.064], [4.768, 2.652, 10.215], [8.099, 5.845, 11.841], [8.168, 1.87, 6.614], [10.458, 1.535, 9.164], [9.794, 10.191, 6.491], [7.238, 0.569, 12.447], [5.442, 2.535, 12.868], [2.351, 7.663, 11.612], [0.265, 6.257, 5.37], [1.03, 7.616, 7.443], [5.348, 8.243, 5.996], [2.071, 10.156, 6.913], [5.714, 8.797, 8.568], [7.937, 3.423, 6.987], [9.971, 2.737, 10.177], [8.584, 0.428, 7.238], [4.37, 1.07, 10.204], [3.674, 3.812, 9.835], [2.17, 6.097, 11.13], [6.418, 3.913, 6.81], [10.377, 4.962, 6.277], [2.784, 7.264, 5.386], [4.634, 7.495, 10.427], [10.482, 9.08, 11.159], [8.727, 5.086, 10.558], [10.148, 5.92, 18.099], [0.256, 6.779, 8.608], [4.206, 2.622, 13.931], [7.976, 9.376, 10.456], [2.973, 2.084, 6.69], [9.511, 7.635, 9.196], [0.846, 8.879, 5.043], [8.844, 7.277, 11.822], [8.918, 4.305, 6.032], [6.986, 2.177, 12.544], [3.671, 0.44, 23.893], [10.291, 7.437, 22.429], [6.157, 2.188, 22.129], [9.133, 5.63, 19.736], [6.155, 5.687, 22.136], [6.377, 4.586, 16.689], [5.124, 9.073, 15.17], [6.962, 2.081, 19.517], [2.468, 5.02, 17.74], [2.284, 0.368, 19.963], [0.906, 9.186, 22.137], [8.443, 0.497, 18.191], [0.904, 5.688, 22.142], [4.124, 4.757, 16.625], [7.159, 5.795, 19.482], [2.378, 2.188, 23.521], [1.738, 1.686, 11.582], [8.92, 3.936, 23.898], [8.88, 2.193, 21.933], [7.37, 7.175, 17.114], [9.936, 0.47, 20.364], [3.633, 2.195, 21.937], [9.888, 7.466, 20.273], [10.291, 3.938, 22.426], [3.613, 2.268, 19.695], [4.834, 5.74, 18.43], [9.052, 2.217, 19.676], [6.375, 0.218, 18.796], [6.156, 9.187, 22.134], [9.654, 2.701, 15.657], [2.439, 7.378, 19.69], [3.632, 9.186, 21.94], [3.669, 3.937, 23.895], [8.878, 5.687, 21.941], [2.377, 5.686, 23.526], [3.457, 9.037, 19.88], [10.012, 3.914, 20.34], [6.081, 7.396, 18.645], [2.377, 9.186, 23.524], [9.379, 9.26, 19.566], [8.92, 0.44, 23.888], [8.918, 7.438, 23.899], [7.626, 9.186, 23.522], [7.339, 8.963, 19.293], [10.294, 0.438, 22.42], [6.478, 3.936, 23.947], [3.628, 5.687, 21.939], [7.628, 2.188, 23.518], [3.668, 7.437, 23.894], [5.044, 0.438, 22.423], [6.481, 0.44, 23.947], [1.228, 3.936, 23.953], [3.238, 5.522, 19.725], [7.626, 5.686, 23.524], [2.341, 3.714, 19.914], [4.12, 10.448, 16.206], [1.231, 0.439, 23.947], [1.228, 7.44, 23.957], [6.478, 7.438, 23.95], [0.27, 2.011, 18.306], [4.892, 0.446, 20.205], [4.211, 6.592, 15.925], [5.04, 3.937, 22.422], [8.88, 9.184, 21.939], [9.912, 10.271, 15.284], [4.774, 9.158, 18.204], [0.906, 2.189, 22.134], [5.041, 7.435, 22.423], [2.265, 9.737, 15.81], [6.354, 3.965, 18.732], [4.944, 7.597, 20.341], [4.634, 3.057, 18.0], [1.616, 5.328, 12.457], [0.401, 4.201, 17.145], [1.33, 0.58, 18.458], [4.488, 7.052, 13.103], [0.725, 8.118, 13.933], [7.867, 2.498, 13.917], [8.464, 3.738, 18.373], [0.147, 3.348, 13.261], [6.706, 6.607, 14.568], [8.976, 5.072, 15.579], [4.93, 3.906, 20.323], [8.386, 4.942, 13.115], [0.417, 9.596, 18.272], [0.949, 9.684, 14.739], [2.887, 1.065, 17.683], [9.135, 3.789, 14.224], [7.423, 5.852, 15.979], [6.089, 0.657, 16.866], [2.702, 2.977, 13.162], [1.17, 8.698, 12.333], [8.318, 1.005, 16.003], [4.054, 1.256, 14.749], [1.395, 10.392, 13.042], [5.122, 7.402, 14.714]]}, "structure_after_r2SCAN": {"cell_angstrom": [10.5, 10.5, 29.0], "elements": "Si Si O O Si O O Si O Si Si Si O O O O Si Si O O O O Si O O O O O Si O Si O O O O O Si O Si O Si O O O O O O O O O Si O Si Si Si Si O Si O O O O O Si Si O O O O O O Si O Hf O Hf O O O O O O O O O Hf O Hf Hf O O O O O O Hf Hf O Hf Hf O O O O O O Hf Hf O Hf Hf Hf O O Hf O Hf O O Hf O Hf O O Hf Hf O Hf O O O O O O Hf O O O O Hf O Hf O O O Th Ge O O O O O O O O O O Ge O Ge Ge O O Ge Th O O Ge", "tags": "011000010001101000101101010110100101011010111000000101110001111011010101222121111121211212211212111121122221112122212222222212112221112211221111111111111111111111111111", "positions_angstrom": [[4.136, 7.156, 6.242], [6.833, 10.076, 11.277], [7.581, 2.913, 11.156], [8.192, 3.64, 8.561], [0.783, 10.255, 5.894], [3.46, 0.611, 8.927], [5.888, 6.121, 8.461], [1.571, 4.219, 13.509], [10.328, 5.417, 7.839], [1.398, 2.364, 6.388], [1.23, 7.497, 5.814], [5.479, 7.395, 11.791], [5.874, 0.31, 10.206], [1.045, 3.868, 5.964], [2.354, 3.019, 10.249], [9.166, 0.664, 8.76], [3.33, 0.616, 7.319], [4.938, 7.411, 8.858], [1.632, 4.708, 15.01], [4.761, 0.127, 6.78], [4.43, 4.091, 14.879], [6.544, 6.195, 11.582], [5.347, 4.935, 7.439], [3.582, 0.768, 11.465], [4.253, 4.158, 8.348], [6.164, 8.839, 12.037], [7.31, 9.97, 6.996], [1.23, 6.26, 9.802], [9.262, 8.354, 10.688], [4.71, 5.647, 6.123], [8.611, 3.607, 10.104], [0.608, 2.029, 7.769], [0.932, 1.259, 5.259], [0.928, 0.732, 10.163], [3.703, 7.352, 7.801], [3.535, 5.223, 10.642], [5.804, 9.42, 7.064], [4.848, 2.658, 10.17], [8.112, 5.887, 11.837], [8.168, 1.87, 6.614], [10.463, 1.542, 9.177], [9.794, 10.191, 6.491], [7.186, 0.67, 12.43], [5.53, 2.785, 12.852], [2.432, 7.637, 11.595], [0.265, 6.257, 5.37], [1.03, 7.616, 7.443], [5.348, 8.243, 5.996], [2.071, 10.156, 6.913], [5.714, 8.797, 8.568], [7.937, 3.423, 6.987], [10.005, 2.784, 10.14], [8.584, 0.428, 7.238], [4.462, 1.077, 10.141], [3.721, 3.799, 9.84], [2.214, 6.098, 11.072], [6.418, 3.913, 6.81], [10.377, 4.962, 6.277], [2.784, 7.264, 5.386], [4.63, 7.502, 10.418], [10.586, 9.06, 11.25], [8.77, 5.132, 10.558], [10.513, 6.389, 18.014], [0.256, 6.779, 8.608], [4.298, 2.835, 13.923], [8.123, 9.475, 10.526], [2.973, 2.084, 6.69], [9.56, 7.664, 9.245], [0.846, 8.879, 5.043], [8.886, 7.303, 11.86], [8.918, 4.305, 6.032], [7.04, 2.292, 12.543], [4.095, 0.911, 23.822], [10.715, 7.908, 22.359], [6.581, 2.659, 22.058], [9.514, 6.088, 19.665], [6.579, 6.158, 22.066], [6.709, 4.95, 16.616], [5.506, 9.363, 15.066], [7.389, 2.524, 19.407], [2.798, 5.317, 17.655], [2.692, 0.878, 19.865], [1.33, 9.657, 22.066], [8.794, 0.868, 18.068], [1.328, 6.159, 22.072], [4.466, 5.053, 16.606], [7.532, 6.293, 19.407], [2.802, 2.66, 23.45], [1.876, 1.62, 11.608], [9.344, 4.408, 23.827], [9.304, 2.664, 21.863], [7.677, 7.578, 16.965], [10.309, 0.934, 20.292], [4.057, 2.666, 21.866], [10.264, 7.934, 20.205], [10.715, 4.409, 22.356], [3.996, 2.73, 19.702], [5.195, 6.143, 18.377], [9.465, 2.689, 19.616], [6.747, 0.674, 18.714], [6.58, 9.658, 22.063], [9.647, 2.95, 15.732], [2.814, 7.826, 19.626], [4.056, 9.657, 21.87], [4.093, 4.408, 23.825], [9.302, 6.158, 21.87], [2.801, 6.157, 23.455], [3.822, 9.482, 19.816], [10.44, 4.385, 20.266], [6.435, 7.826, 18.55], [2.801, 9.657, 23.454], [9.729, 9.716, 19.513], [9.344, 0.911, 23.817], [9.342, 7.908, 23.829], [8.05, 9.657, 23.451], [7.682, 9.39, 19.193], [10.718, 0.909, 22.35], [6.902, 4.407, 23.876], [4.052, 6.158, 21.869], [8.052, 2.66, 23.447], [4.092, 7.908, 23.824], [5.468, 0.909, 22.352], [6.905, 0.91, 23.876], [1.652, 4.407, 23.882], [3.628, 5.982, 19.686], [8.05, 6.157, 23.454], [2.759, 4.191, 19.944], [4.427, 10.665, 16.17], [1.655, 0.91, 23.877], [1.652, 7.911, 23.886], [6.902, 7.909, 23.879], [0.659, 2.475, 18.274], [5.292, 0.91, 20.137], [4.562, 6.895, 15.914], [5.464, 4.408, 22.351], [9.304, 9.655, 21.868], [10.374, 10.479, 15.301], [5.093, 9.577, 18.123], [1.33, 2.66, 22.063], [5.465, 7.906, 22.353], [2.711, 9.691, 15.753], [6.746, 4.428, 18.682], [5.32, 8.058, 20.262], [5.018, 3.425, 17.992], [1.581, 5.334, 12.349], [0.642, 4.622, 17.056], [1.684, 1.017, 18.374], [4.601, 7.209, 13.133], [0.949, 8.141, 14.028], [7.986, 2.546, 13.883], [8.852, 4.297, 18.397], [0.166, 3.394, 13.266], [6.983, 6.924, 14.434], [9.239, 5.399, 15.436], [5.359, 4.363, 20.27], [8.324, 4.944, 13.1], [0.795, 10.019, 18.253], [1.324, 9.712, 14.783], [3.156, 1.343, 17.441], [9.2, 3.92, 14.245], [7.721, 6.226, 15.861], [6.407, 0.977, 16.776], [2.766, 3.057, 13.146], [1.3, 8.663, 12.388], [8.562, 1.035, 15.833], [4.229, 1.449, 14.698], [1.64, 10.359, 13.03], [5.39, 7.692, 14.641]]}, "run_times": ["melt and quench of 2 cells with the learned potential PET-MAD, 64 runs (168 atoms): 2,076 to 5,942 s each on 4 vCPUs (AMD EPYC, Intel Xeon).", "r²SCAN relaxation, 127 runs (168 atoms): 163 to 1,431 s each on 16 vCPUs (AMD EPYC, Intel Xeon).", "HSE06 single point, 4 runs (168 atoms): 518 to 877 s each on 16 vCPUs (AMD EPYC, Intel Xeon)."]}